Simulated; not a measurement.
{"formula": "La3Ta2N5Se2", "space_group": "I4/mmm", "property": "surface energy and band edges", "of": {"face": "(1 0 1)", "termination": "half a plane of La, with N at 0.36 Å beneath it as cut"}, "method": {"name": "r²SCAN on a slab, with HSE06 for the band edges that are marked so", "program": "dft", "known_error": "In our tests on ten faces, ionisation energies were on average 0.4 eV off in HSE06 and 0.8 in r²SCAN, and up to 1.1 and 1.7 too low (MgO), and seven faces' affinities 0.3 and 0.4 eV off on average, and up to 0.9 and 1.2; the surface energy is untested."}, "notes": ["The cut leaves half of one plane on each side, and a face that ends in a whole plane can have very different values.", "The cut breaks 16.0 La–N (2.68 to 2.96 Å), 8.0 La–Se (3.08 Å) and 4.0 Ta–N (2.07 Å) bonds per nm², for the two new faces together.", "The slab is bare and stoichiometric. A learned potential (PET-OMat) chose its cut and starting positions, from which r²SCAN relaxed it, with its middle held. A reconstruction may have been missed.", "The remaining notes are on the crystal's structure and ground state.", "With spin–orbit coupling a gap in r²SCAN is usually too narrow, so it needn't be nearer the real one than the gap without."], "caution": "The crystal's structure or ground state is in some doubt; see the notes after the results.", "structure": {"cell": {"a": 4.118, "c": 23.997}, "sites": [["La", "2a", 0, 0, 0], ["La", "4e", 0, 0, 0.1604], ["Ta", "4e", 0, 0, 0.4189], ["N", "2b", 0, 0, 0.5], ["N", "8g", 0, 0.5, 0.0886], ["Se", "4e", 0, 0, 0.2983]], "relaxed_in": "r²SCAN", "starting_structure": "a calculated one from the Alexandria database", "slab": {"atoms": 120, "thickness_A": 20.3, "surface_cell": {"a": 8.24, "b": 12.35, "gamma": 99.6}}}, "values": {"surface_energy_J_per_m2": 1.14, "ionisation_energy_eV": 3.59, "electron_affinity_eV": 3.11, "ionisation_energy_hse06_eV": 3.9, "electron_affinity_hse06_eV": 3.01, "gap_at_face_eV": 0.48, "tensile_surface_stress_averaged_over_directions_N_per_m": 0.9, "outer_atoms_move_out_from_slab_middle_A": {"La": -0.48}}, "ground_state": {"method": "r²SCAN", "program": "dft", "energy_above_hull_meV_per_atom": 0, "magnetic_order": "none"}, "notes_on_the_results": {"notes": ["The values leave out spin–orbit coupling, which takes the crystal's gap from 0.48 to 0.33 eV, and can move both band edges.", "The remaining notes are on the crystal's structure and ground state.", "In r²SCAN, a gap as narrow as this crystal's is often half the real one, or less."]}, "run_times": {"this_property": ["The learned potential PET-OMat, first guess at the structure, which DFT may not use (12 atoms): 8 s on 4 vCPUs (AMD EPYC).", "The learned potential PET-OMat, screening and relaxations of candidate slabs, 4 runs (at most 128 atoms): from 66 s (1 face) to 4.3 min (12 faces) on 16 vCPUs, summing to 9.5 min.", "r²SCAN relaxation in a fixed cell, 6 runs (cell with vacuum): from 53 s (48 atoms, 8 k-points, 6 steps) to 2.6 min (120 atoms, 6 k-points, 8 steps) on 16 vCPUs (AMD EPYC), summing to 9.3 min.", "r²SCAN single point, 17 runs: from 19 s (48 atoms, 6 k-points, cell with vacuum) to 4.3 min (60 atoms, 56 k-points, cell with vacuum) on 16 vCPUs (AMD EPYC), summing to 23 min.", "r²SCAN single point, 3 runs (12 atoms): from 30 s (180 k-points) to 42 s (210 k-points) on 4 vCPUs (AMD EPYC), summing to 1.9 min.", "r²SCAN single point with band energies, 3 runs (cell with vacuum): from 2.0 min (72 atoms, 15 k-points, bands at 22 k-points) to 4.3 min (120 atoms, 12 k-points, bands at 17 k-points) on 16 vCPUs (AMD EPYC), summing to 10 min.", "r²SCAN single point with band energies (12 atoms, 147 k-points, bands at 1 k-point): 13 s on 4 vCPUs (AMD EPYC).", "HSE06 single point with band energies (12 atoms, 147 k-points, bands at 3 k-points): 28 s on 16 vCPUs (AMD EPYC).", "HSE06 single point (12 atoms, 147 k-points): 73 s on 16 vCPUs (AMD EPYC).", "HSE06 single point, 3 runs (cell with vacuum): from 1.9 min (48 atoms, 6 k-points) to 4.4 min (72 atoms, 4 k-points) on 16 vCPUs (AMD EPYC), summing to 11 min.", "Together these used 17 vCPU-hours.", "These runs were for 5 cuts of its faces together."]}}